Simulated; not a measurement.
{"step": "BHF* → BH* + F*", "face": "Rh(211)", "about": "Part of a network of reactions for the thermal atomic layer deposition of Rh on itself. The slab was cut from the crystal at rev-vdW-DF2's lattice (a = 3.811 Å), and is 8.4 Å thick, with its lowest 50% of atoms held. It has (111) terraces three atoms wide, between (100) steps. In rev-vdW-DF2's tests of this slab with Cl, CO and an adatom, a finer k-mesh than the energies' moved an energy of adsorption by up to 0.02 eV (1.3%), a wider cell (where the site was the same) by 0.006 eV (0.4%), and more held layers by 0.03 eV (1.7%), where the percentages are of those energies' mean size. The clean slab has no moment in rev-vdW-DF2, but r²SCAN+rVV10 has a magnetic state that is 2 meV an atom lower, which isn't used.", "method": "Plane-wave PAW DFT in our DFT code. rev-vdW-DF2 made the structures and vibrations, from starts that learned potentials proposed, and r²SCAN+rVV10, optB88-vdW and RPBE are single points on those structures. optB88-vdW is close kin to rev-vdW-DF2, so their agreement shows little, and RPBE has no dispersion, so it binds large fragments too weakly. A star marks what is adsorbed. Each fragment is alone in its cell on a clean face, where a film that grows is crowded and rough. Energies are electronic, with no zero-point energy unless they say so. The slab is Rh72, with its lowest 36 atoms held, in a cell of 1.07 nm² by 25 Å, with a dipole correction. Its k-mesh is 2×2 shifted for structures and 3×3 for energies, which are extrapolated from a Gaussian smearing of 0.2 eV. Each energy had a search for lower electronic states. rev-vdW-DF2's also tested for a magnet, and the other methods have spin only where it found one. Wavenumbers are with the slab held still, so by the reduced mass the stretch of a bond to one of its atoms is too low, by up to about half where that atom is much the lighter. Reactants and products are each at their lowest found, and apart, from runs that aren't among those timed here. Atoms count as bonded within 1.22 times the sum of their covalent radii plus 0.1 Å, and hollows of different stacking aren't told apart.", "search": "The learned potential PET-MAD began 36 scans and 80 guesses with the bonds half made, and refined the lowest, which it also tried at 24 other places. Another learned potential climbed from 32 copies of the lowest tops. DFT tried 4 of the lowest paths, and a lower one may exist. Moves between sites and conformers are taken to be faster than the step. One calculator jumped between all these structures, which is the likely cause of any warning on its trajectory's energy.", "known_errors": ["Against 15 barriers of small molecules on Ru, Rh, Ir and NiAl, derived from measurements (three are those of functionals that match molecular beams, one of them RPBE), the mean absolute error was 0.41 eV (46% of the mean size) in rev-vdW-DF2, 0.50 (55%) in r²SCAN+rVV10, 0.35 (39%) in optB88-vdW and 0.16 (18%) in RPBE. On average rev-vdW-DF2 put the 7 from the gas 0.56 eV (77%) too low, the 5 splittings on the surface 0.29 eV (31%) too low and the 3 recombinations 0.28 eV (22%) too high. In rev-vdW-DF2, 29 differences between them of over 0.2 eV (0.87 on average) were 58% off, and 86% had the right sign. So rev-vdW-DF2 missed our pass mark (0.2 eV and 25%, with differences under 50% off and 85% right in sign). RPBE met it. Trends between faces are barely tested. No measured case had a halogen, a precursor or a large ligand, or was on Mo or a silicide.", "A random 162 steps were searched again on PET-MAD alone, about three times as hard and from another seed. In rev-vdW-DF2 its top was over 0.1 eV lower (about 14% of a typical barrier) in 24, and that much higher in 11. Only 10 of the lower ones were converged saddles that lead to the products, and those were at most 0.5 eV lower.", "As a test of the program alone, VASP made r²SCAN+rVV10 single points on the same structures for 1099 steps of smaller fragments without spin. Its barriers differed from our DFT code's by a mean 0.004 eV (0.6% of their mean size), and by at most 0.03."], "outcome": "The top is a saddle that was converged on DFT's forces, with a negative curvature along its mode. DFT relaxations from its two sides gave the structures before and after it. Those could stop at 0.05 eV/Å, so either may be a shelf and no true minimum.", "top_above_the_reactants_eV": {"r²SCAN+rVV10": 0.81, "optB88-vdW": 0.92, "RPBE": 1.01}, "reaction_energy_eV": {"rev-vdW-DF2": -0.38, "r²SCAN+rVV10": -0.7, "optB88-vdW": -0.18, "RPBE": -0.2, "range": "0.52 eV, 142% of their mean size (0.52 eV without RPBE)", "signs": "agree"}, "rates": {"about": "By transition-state theory, at kT/h over the highest in free energy of the top and the two sides, with no tunnelling, diffusion or count of equivalent paths. Where two fragments meet, a constant is per site, and is to be multiplied by both coverages. The adsorbate's atoms vibrate harmonically on a rigid slab, with imaginary modes and those under 50 cm⁻¹ raised to that, which understates the entropy of what is loosely bound.", "°C": [200, 300, 400], "forward": {"rev-vdW-DF2_zero_point_change_to_the_top_eV": -0.03, "rev-vdW-DF2_prefactor_over_the_top_at_300_°C_per_s": "9.9e+11", "log10_rate_constant_per_s": {"rev-vdW-DF2": [2.9, 4.5, 5.6], "r²SCAN+rVV10": [3.6, 5.1, 6.1], "optB88-vdW": [2.5, 4.2, 5.4], "RPBE": [1.5, 3.4, 4.7], "range": [2.1, 1.7, 1.4], "range_without_RPBE": [1.1, 0.9, 0.7]}}, "backward": {"rev-vdW-DF2_zero_point_change_to_the_top_eV": 0.05, "rev-vdW-DF2_prefactor_over_the_top_at_300_°C_per_s": "7.6e+12", "log10_rate_constant_per_s": {"rev-vdW-DF2": [-1.2, 1.3, 3.0], "r²SCAN+rVV10": [-3.8, -0.8, 1.2], "optB88-vdW": [0.6, 2.8, 4.3], "RPBE": [-0.6, 1.8, 3.4], "range": [4.4, 3.6, 3.1], "range_without_RPBE": [4.4, 3.6, 3.1]}}}, "in_rev-vdW-DF2": {"apart": {"BHF*": "B to 2 Rh", "BH*": "B to 5 Rh; H to 2 Rh", "F*": "F to 2 Rh"}, "along_the_path": {"before": {"eV_against_the_top_on_the_structures_mesh": -0.75, "parting_B1–F3_Å": 1.38, "bonded": "B to 3 Rh"}, "top": {"eV_against_the_top_on_the_structures_mesh": 0.0, "parting_B1–F3_Å": 1.98, "bonded": "B to 3 Rh; F to 2 Rh"}, "after": {"eV_against_the_top_on_the_structures_mesh": -0.45, "parting_B1–F3_Å": 2.98, "bonded": "B to 3 Rh; F to 2 Rh"}}, "at_the_top": {"bonds_to_the_slab_Å": {"B1–Rh(s)": [2.01, 2.07, 2.51], "F3–Rh(s)": [2.15, 2.29]}, "own_bonds_Å": {"B1–H2": 1.2}, "bader_charge_e": -0.22, "bader_charges_e": {"B1": 0.95, "H2": -0.55, "F3": -0.62}, "work_function_eV": {"clean": 5.15, "with_it": 5.45}, "d_band_centre_of_the_bonded_atoms_when_clean_eV": -1.73, "largest_move_of_a_slab_atom_Å": 0.1, "wavenumbers_cm-1": "318i 116 138 322 357 539 555 748 2575", "structure_Å": "B1 0.00 0.00 1.05; H2 -0.14 -0.53 2.11; F3 0.19 1.85 1.74; Rh(s) 1.07 -1.48 -0.67; Rh(s) -1.03 0.21 -0.66; Rh(s) 1.48 1.04 0.03; Rh(s) -0.72 2.80 0.04"}}, "run_times": ["a search for a fragment's poses with the learned potential PET-MAD (75 atoms): 202 s on 16 vCPUs (AMD EPYC).", "a search for a step's saddles with the learned potential PET-MAD (75 atoms): 3,626 s on 16 vCPUs (Intel Xeon).", "rev-vdW-DF2 search for a saddle and its ends in our DFT code, with the learned potential PET-MAD choosing the steps, 2 runs (75 atoms): 514 to 1,746 s each on 16 vCPUs (AMD EPYC, Intel Xeon).", "rev-vdW-DF2 relaxation of a slab in our DFT code (72 atoms): 34 s on 16 vCPUs (AMD EPYC).", "rev-vdW-DF2 single point on a slab in our DFT code, with a search for lower electronic states, 3 runs (72 to 75 atoms): 25 to 363 s each on 16 vCPUs (AMD EPYC).", "r²SCAN+rVV10 single point on a slab in our DFT code, with a search for lower electronic states, 2 runs (72 to 75 atoms): 122 to 562 s each on 16 vCPUs (AMD EPYC, Intel Xeon).", "optB88-vdW single point on a slab in our DFT code, with a search for lower electronic states, 2 runs (72 to 75 atoms): 38 to 61 s each on 16 vCPUs (AMD EPYC).", "RPBE single point on a slab in our DFT code, with a search for lower electronic states, 2 runs (72 to 75 atoms): 29 to 53 s each on 16 vCPUs (AMD EPYC).", "searches for saddles and their ends with a learned potential, and not DFT (75 atoms): 18 s on one shared H100.", "rev-vdW-DF2 force constants of an adsorbate by finite differences in our DFT code (75 atoms): 537 s on 16 vCPUs (Intel Xeon)."]}